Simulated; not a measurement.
{"formula": "Y6WO12", "space_group": "R-3", "property": "Seebeck coefficient against doping and temperature", "of": {"carriers": "holes"}, "method": {"name": "Boltzmann equation at a constant relaxation time, on r²SCAN's bands with spin–orbit coupling", "program": "The DFT code and BoltzTraP2 26.3.1", "known_error": "In our only tests with gaps over 1 eV in r²SCAN, on three oxides and TiCoSb, whose gaps reach 2.2 eV, it fell short of all 14 measured coefficients, typically by a third."}, "notes": ["BoltzTraP2 interpolated the bands from 144 k-points that symmetry leaves distinct, and misses further points near the edges by about 1 meV.", "Each mass is that of one parabolic band with as many holes and the same conductivity or Seebeck coefficient.", "The values without an axis are for grains of all orientations side by side.", "While one sign of carrier conducts, the coefficient depends on how the relaxation time changes with energy, and not on its length. The second set of values has scattering in proportion to the density of states, which in doped crystals missed measurements by more, nearly always falling short, and sometimes had the wrong sign.", "Doping only moves the Fermi level in the static crystal's bands, which is crude at 10²¹ per cm³. Phonon drag and polarons are left out, and whether the crystal can be so doped or so heated isn't calculated.", "The remaining notes are on the crystal's structure and ground state.", "In a wide-gap oxide of Ti, V, Nb, Ta, Mo or W, the gap in r²SCAN is typically 0 to 15% below the measured edge of absorption, by our tests."], "caution": "Some of these results are doubtful; see the notes after them.", "values": {"net_doping_per_cm3": [1e+18, 1e+19, 1e+20, 1e+21], "seebeck_coefficient_microvolt_per_K": {"300 K": [768, 570, 372, 178], "600 K": [823, 624, 426, 227], "900 K": [846, 648, 450, 250]}, "seebeck_coefficient_with_scattering_by_density_of_states_microvolt_per_K": {"300 K": [722, 524, 328, 145], "600 K": [822, 623, 426, 234], "900 K": [868, 669, 471, 275]}, "seebeck_coefficient_by_axis_microvolt_per_K": {"a": {"300 K": [768, 569, 372, 178], "600 K": [821, 622, 424, 225], "900 K": [842, 644, 445, 245]}, "c": {"300 K": [769, 570, 372, 178], "600 K": [832, 634, 436, 239], "900 K": [869, 671, 473, 275]}}, "conductivity_over_relaxation_time_1e18_per_ohm_m_s": {"300 K": [0.0068, 0.068, 0.67, 5.9], "600 K": [0.0043, 0.043, 0.43, 4.0], "900 K": [0.0033, 0.033, 0.33, 3.1]}, "conductivity_over_relaxation_time_by_axis_1e18_per_ohm_m_s": {"a": {"300 K": [0.0088, 0.087, 0.86, 7.6], "600 K": [0.0055, 0.055, 0.55, 5.1], "900 K": [0.0041, 0.041, 0.41, 3.9]}, "c": {"300 K": [0.003, 0.03, 0.3, 2.6], "600 K": [0.002, 0.02, 0.2, 1.8], "900 K": [0.0016, 0.016, 0.16, 1.6]}}, "fermi_level_below_the_valence_band_top_eV": {"300 K": [-0.18, -0.12, -0.06, 0.01], "600 K": [-0.41, -0.29, -0.17, -0.05], "900 K": [-0.65, -0.47, -0.29, -0.11]}, "conductivity_mass_in_electron_masses": {"300 K": [4.1, 4.1, 4.2, 4.7], "600 K": [6.5, 6.5, 6.6, 7.0], "900 K": [8.5, 8.5, 8.6, 9.0]}, "seebeck_mass_in_electron_masses": {"300 K": [8.4, 8.4, 8.3, 7.9], "600 K": [6.4, 6.4, 6.4, 6.0], "900 K": [5.1, 5.1, 5.1, 4.9]}, "highest_power_factor_over_relaxation_time_1e10_W_per_m_K2_s": {"300 K": 19, "600 K": 21, "900 K": 20}, "doping_at_that_power_factor_per_cm3": {"300 K": 9e+20, "600 K": 1e+21, "900 K": 1e+21}, "seebeck_coefficient_at_that_power_factor_microvolt_per_K": {"300 K": 187, "600 K": 227, "900 K": 250}, "gap_of_these_bands_eV": 3.39}, "structure": {"cell": {"a": 9.762, "c": 9.323}, "sites": [["Y", "18f", 0.0419, 0.2546, 0.6439], ["W", "3a", 0, 0, 0], ["O", "18f", 0.0318, 0.2234, 0.4002], ["O", "18f", 0.0377, 0.1825, 0.8878]], "relaxed_in": "r²SCAN", "starting_structure": "a measured one from the Crystallography Open Database"}, "ground_state": {"method": "r²SCAN", "program": "dft", "energy_above_hull_meV_per_atom": 0, "magnetic_order": "none"}, "notes_on_the_results": {"notes": ["The bands have a gap of 3.39 eV, against a gap of 3.49 eV without spin–orbit coupling.", "Within 0.3 eV of their top, the valence bands have maxima at a point near k = (0.47, −0.4, 0.17) (6 valleys), at the zone-boundary point k = (0.5, 0.5, 0) (3 valleys, 0.07 eV lower), at Γ (one valley, 0.16 eV lower) and at the zone-boundary point k = (0, 1, 0.5) (one valley, 0.30 eV lower). Here k is in the reciprocal axes of the conventional cell. Valleys with a barrier of under 15 meV between them count as one.", "The highest power factor is sought among the dopings of 10¹⁷ to 10²¹ per cm³ that give the coefficient the carriers' own sign, and leave the Fermi level within 0.5 eV of the gap. At 600 and 900 K it is still rising at one of those limits."]}, "run_times": {"this_property": ["r²SCAN+SOC single point with band energies, 2 runs (19 atoms, 54 k-points): 73 s (bands at 32 k-points) and 5.2 min (bands at 152 k-points) on 16 vCPUs.", "BoltzTraP2, band interpolation and Boltzmann transport (19 atoms, 15 bands, 144 irreducible k-points): 4 s on 4 vCPUs (Intel Xeon).", "BoltzTraP2, band interpolation and search for valleys (19 atoms, 15 bands, 144 irreducible k-points): 2 s on 4 vCPUs (Intel Xeon).", "Together these used 1.7 vCPU-hours."]}}